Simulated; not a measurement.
{"material": "amorphous Si₇₆H₂₄ at 2.129 g/cm³", "family": "covalent amorphous films", "design": {"base": "Si", "second": "H", "second_percent": 24, "third": null, "third_percent": 0, "fourth": null, "fourth_percent": 0, "packing": 96}, "nominal_atomic_percent": {"H": 24.0, "Si": 76.0}, "method": "One cell of this glass, which learned potentials quenched from the melt and DFT then relaxed. One cell's values scatter about the glass's. Springs hindered gas molecules from forming while it was hot, and where there is Si they also hinder any O from bonding to C or H. The density is an input. So fast a quench leaves far more dangling bonds than a real film has, and the composition may really crystallise or unmix. VASP then calculated the cells in r²SCAN+rVV10 at one k-point, without spin. A cell counts as relaxed if no force is over 0.15 eV/Å. A learned potential proposes how the ions follow a strain or a field, and directions in which it slides are pinned. That can leave one cell's modulus a fifth too high. The moduli are Voigt's averages, an upper bound. Neighbours are counted within 0.4 Å of the sum of their covalent radii but not across four-membered rings, and their means are over the atoms other than hydrogen. The mean bond length averages each kind of bond's median, and leaves out bonds to hydrogen. The formation energy is from the elements' crystals and molecules, whose runs had their own cutoff and k-meshes, with no correction. The electrons' responses are plain r²SCAN's. The spectrum is of independent electrons on a finer mesh, with the empty bands raised by HSE06's shift. The index is at 633 nm, from ε∞ in a finite field, with that spectrum's dispersion. A defect's absorption can pull a cell's index below √ε∞.", "check_against_measurements": {"summary": "Against measurements on deposited films, at their measured densities, this method's mean error, and its root-mean-square error in a change, were: Young's modulus 15% high and 31% (9 cases, and 4 with no value); index 31% high and 76% (10 cases, and 7 with no value); dielectric constant κ 4% low and 23% (13 cases, and 1 with no value). Over amorphous materials of all sorts, they were 1% high and 2% for 50 bond lengths, and 1% high and 13% for 53 coordination numbers. The index did no better than predicting no change. No formation energy or thermal conductivity was compared.", "properties": {"Young's modulus": {"bar": "missed, with an error in a change of 31%, against a bar of 22% and 143% for predicting no change", "least_change_taken_as_resolved": "37%"}, "dielectric constant κ": {"bar": "missed, with an error in a change of 23%, against a bar of 15% and 40% for predicting no change", "least_change_taken_as_resolved": "27%"}, "mean bond length": {"bar": "missed, with an error in a change of 2.7% among films, against a bar of 2% and 22% for predicting no change", "least_change_taken_as_resolved": "4%"}, "mean coordination number": {"bar": "missed, with an error in a change of 13% (15% among films), against a bar of 10% and 69% for predicting no change", "least_change_taken_as_resolved": "17%"}}, "failed": {"refractive index": "an error in a change of 76%, against a bar of 3.5% and 18% for predicting no change"}}, "atoms_in_the_cell": {"H": 28, "Si": 90}, "density_g_per_cm3": 2.129, "youngs_modulus_gpa": 87.573, "mean_coordination": 4.022, "mean_bond_length_angstrom": 2.352, "formation_energy_ev_per_atom": 0.258, "pressure_gpa": 0.808, "bulk_modulus_gpa": 61.213, "shear_modulus_gpa": 34.708, "failures": [], "structure_from_the_learned_potential": {"cubic_cell_side_angstrom": 12.586, "positions_angstrom": {"H": [[2.149, 5.871, 7.343], [3.865, 7.276, 0.399], [1.208, 6.247, 5.629], [0.751, 8.914, 4.047], [5.57, 11.172, 3.969], [5.763, 10.806, 1.822], [5.056, 9.203, 0.175], [5.982, 7.041, 0.702], [6.444, 9.387, 7.531], [5.563, 5.324, 10.153], [0.695, 9.593, 7.296], [1.136, 4.56, 9.109], [4.324, 0.409, 4.88], [3.485, 11.291, 9.394], [4.438, 7.111, 10.487], [4.325, 10.424, 5.653], [7.97, 9.477, 10.12], [7.421, 6.838, 9.072], [4.034, 8.43, 7.13], [3.725, 11.94, 2.377], [4.305, 9.672, 3.109], [12.451, 7.731, 5.916], [2.545, 9.306, 8.558], [0.633, 7.414, 12.126], [5.736, 10.796, 9.677], [6.747, 7.044, 11.342], [1.273, 8.453, 1.633], [2.245, 9.401, 5.586]], "Si": [[3.395, 3.129, 10.876], [10.773, 9.422, 11.903], [0.934, 0.643, 3.057], [2.923, 10.666, 5.221], [3.647, 3.307, 6.756], [6.696, 3.098, 8.284], [7.224, 3.531, 11.906], [4.776, 2.853, 2.149], [12.068, 8.498, 4.715], [12.378, 1.445, 8.935], [3.746, 5.839, 0.78], [12.554, 11.396, 2.013], [10.124, 8.028, 8.377], [4.082, 6.603, 4.338], [12.375, 7.46, 9.056], [9.519, 11.898, 8.546], [6.266, 1.14, 2.548], [8.049, 2.497, 5.436], [4.532, 7.122, 6.609], [11.937, 7.495, 11.358], [2.389, 5.081, 11.613], [8.278, 12.209, 10.514], [3.48, 5.483, 7.883], [6.82, 6.916, 6.142], [1.839, 2.018, 1.41], [3.143, 6.574, 9.972], [8.232, 2.162, 3.13], [2.17, 1.435, 9.689], [9.525, 9.961, 7.193], [8.187, 11.119, 0.035], [5.838, 0.852, 8.058], [6.218, 11.952, 0.985], [9.11, 4.164, 2.168], [6.082, 5.29, 4.685], [0.377, 5.07, 6.0], [2.907, 11.903, 10.628], [12.36, 2.341, 0.151], [9.16, 8.62, 10.413], [9.89, 3.656, 6.264], [7.327, 10.017, 6.506], [3.061, 10.711, 2.877], [8.896, 5.049, 12.539], [11.028, 2.344, 10.662], [9.904, 0.669, 2.804], [1.834, 3.338, 5.261], [1.713, 10.081, 11.433], [5.69, 12.564, 4.449], [4.75, 0.011, 11.885], [2.48, 5.784, 2.755], [10.403, 9.325, 1.701], [5.932, 3.419, 6.068], [8.544, 7.612, 2.994], [8.124, 7.171, 11.892], [5.617, 3.838, 10.2], [0.274, 4.722, 0.035], [12.225, 10.981, 11.049], [8.842, 1.69, 11.509], [3.845, 1.94, 0.206], [10.745, 4.36, 9.562], [1.854, 8.502, 9.605], [0.008, 5.199, 8.36], [6.073, 12.22, 9.988], [10.576, 11.104, 3.291], [2.658, 3.503, 3.062], [11.078, 10.44, 5.481], [0.227, 10.984, 7.066], [11.727, 2.045, 2.441], [10.966, 7.36, 3.003], [10.862, 5.375, 5.07], [2.021, 12.376, 6.48], [11.266, 4.208, 3.138], [10.94, 5.445, 11.566], [7.002, 12.306, 6.329], [11.344, 1.75, 6.649], [0.1, 5.783, 2.146], [3.479, 1.199, 7.775], [8.133, 8.881, 0.928], [11.896, 12.562, 0.08], [7.19, 8.65, 4.635], [0.724, 1.311, 5.303], [5.864, 4.626, 1.127], [1.595, 9.857, 1.264], [8.822, 4.229, 8.254], [9.644, 0.233, 0.579], [5.874, 8.435, 1.152], [9.143, 0.685, 6.617], [7.36, 5.541, 2.774], [5.252, 8.362, 3.36], [8.316, 6.489, 7.926], [11.79, 11.819, 8.953]]}}, "structure_relaxed_by_dft": {"cubic_cell_side_angstrom": 12.586, "positions_angstrom": {"H": [[2.149, 5.848, 7.313], [3.788, 7.258, 0.314], [1.215, 6.195, 5.586], [0.805, 9.101, 4.063], [5.689, 11.153, 3.934], [5.776, 10.822, 1.867], [4.926, 9.265, 0.232], [5.856, 7.114, 0.809], [6.479, 9.27, 7.548], [5.501, 5.279, 10.185], [0.687, 9.513, 7.247], [1.125, 4.488, 9.128], [4.394, 0.414, 4.879], [3.472, 11.316, 9.364], [4.463, 7.104, 10.43], [4.516, 10.513, 5.785], [7.913, 9.436, 10.043], [7.398, 6.809, 9.034], [4.05, 8.373, 7.142], [4.073, 11.928, 2.458], [4.348, 9.612, 3.702], [12.53, 7.698, 5.792], [2.524, 9.332, 8.559], [0.601, 7.484, 12.17], [5.644, 10.796, 9.807], [6.654, 6.967, 11.38], [1.57, 8.491, 1.717], [2.467, 9.322, 5.5]], "Si": [[3.35, 3.075, 10.887], [10.723, 9.431, 11.798], [1.199, 0.276, 3.146], [3.132, 10.623, 5.231], [3.655, 3.269, 6.748], [6.653, 3.088, 8.281], [7.208, 3.515, 11.902], [4.738, 2.844, 2.169], [12.127, 8.553, 4.657], [12.33, 1.424, 8.901], [3.732, 5.82, 0.709], [12.482, 11.349, 1.907], [10.123, 7.999, 8.352], [4.094, 6.569, 4.298], [12.374, 7.429, 9.083], [9.516, 11.892, 8.608], [6.318, 1.169, 2.538], [8.06, 2.482, 5.443], [4.537, 7.081, 6.569], [11.906, 7.493, 11.389], [2.382, 5.067, 11.542], [8.227, 12.186, 10.541], [3.487, 5.451, 7.842], [6.827, 6.857, 6.095], [1.595, 1.993, 1.666], [3.163, 6.564, 9.918], [8.319, 2.165, 3.136], [2.108, 1.412, 9.678], [9.522, 9.962, 7.208], [8.192, 11.157, 0.106], [5.822, 0.803, 8.073], [6.179, 11.961, 0.993], [9.126, 4.207, 2.161], [6.061, 5.25, 4.609], [0.35, 5.049, 6.001], [2.868, 11.885, 10.612], [12.222, 2.4, 12.579], [9.088, 8.564, 10.371], [9.931, 3.593, 6.27], [7.318, 9.934, 6.503], [2.859, 11.239, 2.976], [8.893, 5.036, 12.513], [10.929, 2.37, 10.567], [10.114, 0.789, 2.785], [1.787, 3.287, 5.316], [1.743, 10.046, 11.466], [5.756, 12.549, 4.432], [4.644, 0.049, 11.946], [2.475, 5.743, 2.712], [10.451, 9.545, 1.61], [5.952, 3.422, 6.045], [8.651, 7.647, 2.925], [8.049, 7.151, 11.889], [5.572, 3.789, 10.22], [0.292, 4.69, 12.555], [12.257, 10.966, 11.039], [8.8, 1.678, 11.493], [3.613, 1.94, 0.297], [10.694, 4.4, 9.5], [1.854, 8.491, 9.595], [0.032, 5.175, 8.359], [6.006, 12.231, 10.046], [10.545, 11.179, 3.329], [2.649, 3.465, 3.146], [11.085, 10.443, 5.498], [0.257, 10.927, 7.057], [11.806, 2.331, 2.296], [11.091, 7.618, 2.787], [10.782, 5.442, 5.211], [2.069, 12.303, 6.462], [11.245, 4.399, 3.193], [10.934, 5.428, 11.532], [6.996, 12.214, 6.351], [11.325, 1.654, 6.59], [0.088, 5.856, 2.067], [3.462, 1.156, 7.771], [8.026, 8.886, 0.902], [11.928, 0.018, 0.02], [7.25, 8.6, 4.606], [0.716, 1.208, 5.271], [5.828, 4.602, 1.113], [1.702, 9.922, 1.309], [8.786, 4.203, 8.213], [9.687, 0.286, 0.581], [5.763, 8.522, 1.221], [9.097, 0.65, 6.661], [7.359, 5.563, 2.714], [5.214, 8.425, 3.454], [8.305, 6.469, 7.882], [11.814, 11.781, 8.943]]}}, "run_times": ["melt and quenches on learned NEPs in LAMMPS, and an anneal on PET-MAD-S 1.6, 6 runs (117 to 123 atoms): 2,777 to 6,977 s each on 4 vCPUs (AMD EPYC, Intel Xeon).", "r²SCAN+rVV10 relaxation in VASP, 6 runs (117 to 123 atoms): 360 to 848 s each on 16 vCPUs (AMD EPYC, Intel Xeon).", "r²SCAN response to a field in VASP, 3 runs (117 atoms): 758 to 1,471 s each on 16 vCPUs (AMD EPYC).", "r²SCAN+rVV10 force constants in VASP, 3 runs (117 atoms): 397 to 498 s each on 16 vCPUs (AMD EPYC).", "r²SCAN+rVV10 elastic constants in VASP, 6 runs (117 to 123 atoms): 629 to 1,508 s each on 16 vCPUs (AMD EPYC, Intel Xeon).", "HSE06 levels in VASP, 4 runs (117 atoms): 71 to 104 s each on 16 vCPUs (AMD EPYC).", "r²SCAN optical spectrum in VASP, 4 runs (117 atoms): 164 to 362 s each on 16 vCPUs (AMD EPYC, Intel Xeon).", "r²SCAN response to a field in VASP, with no result: 73 s on 16 vCPUs (AMD EPYC)."]}